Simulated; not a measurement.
{"formula": "SrZnV(PO4)2", "space_group": "P-1", "property": "magnetic ground state among collinear orders", "method": {"name": "r²SCAN+U (U = 1 eV on V)", "program": "dft", "known_error": "On oxides and halides with a U in our tests, it told rightly whether a magnet has a net moment or is an antiferromagnet in 158 of 184, missed measured ordered moments by 0.3 μB on average, and gave an order to 10 of 11 that really have none. Its competing phases and elements may have used one too. Put on one zero, their energies agreed within 0.13 meV per atom in nine of ten, but about one magnetic run in fifty ended in another state."}, "notes": ["The moments are spins alone, and a site's is that within a sphere whose radius is about 0.4 of its atom's shortest bond.", "In our tests on oxides, the gap in r²SCAN with a U missed measured ones by 0.5 eV on average, and was about as often too wide as too narrow."], "caution": "Some of these results are doubtful; see the notes after them.", "values": {"magnetic_order": "antiferromagnetic", "kind_of_order_is_decided_in_this_method": true, "net_moment_μB_per_formula_unit": 0.0, "site_moments_μB": {"V": [2.23, -2.23]}, "list_of_orders": [{"order": "the ground state's order (spins opposed in all of the V–V pairs at 3.15 Å, all at 4.50 Å, all at 4.73 Å and all at 7.71 Å)", "energy_meV_per_magnetic_atom": -34}, {"order": "spins opposed in all of the V–V pairs at 3.15 Å, all at 4.50 Å, all at 4.73 Å and none at 7.71 Å", "energy_meV_per_magnetic_atom": -34}, {"order": "spins opposed in all of the V–V pairs at 3.15 Å, all at 4.50 Å, none at 4.73 Å and none at 7.71 Å", "energy_meV_per_magnetic_atom": -34}, {"order": "spins opposed in all of the V–V pairs at 3.15 Å, all at 4.50 Å, none at 4.73 Å and all at 7.71 Å", "energy_meV_per_magnetic_atom": -34}, {"order": "parallel spins", "energy_meV_per_magnetic_atom": 0}]}, "structure": {"cell": {"a": 5.475, "b": 6.855, "c": 9.402, "alpha": 110.79, "beta": 102.19, "gamma": 97.59}, "sites": [["Sr", "2i", 0.2441, 0.2952, 0.0465], ["Zn", "2i", 0.0071, 0.1155, 0.3575], ["V", "2i", 0.3628, 0.6438, 0.4383], ["P", "2i", 0.1588, 0.4813, 0.7023], ["P", "2i", 0.3923, 0.9199, 0.2307], ["O", "2i", 0.0015, 0.2528, 0.5806], ["O", "2i", 0.0437, 0.3768, 0.2998], ["O", "2i", 0.2012, 0.9461, 0.0984], ["O", "2i", 0.2636, 0.4976, 0.8684], ["O", "2i", 0.3276, 0.6944, 0.2279], ["O", "2i", 0.3313, 0.0303, 0.7826], ["O", "2i", 0.363, 0.0821, 0.3899], ["O", "2i", 0.3764, 0.5534, 0.6376]], "relaxed_in": "r²SCAN+U (U = 1 eV on V)", "starting_structure": "a calculated one from the Materials Project"}, "ground_state": {"method": "r²SCAN+U", "program": "dft", "energy_above_hull_meV_per_atom": 25}, "notes_on_the_results": {"notes": ["By their coarse meshes of k-points, the list's energies can be several meV off.", "Spins are opposed in all of the V–V pairs at 3.03 Å. The spins form alternating (0 1 −1) layers, 2.6 to 3.7 Å apart.", "This is the lowest state found from 17 collinear starts. The list's distances and energies, per V, are from rougher runs with fewer k-points, on the structure relaxed from parallel spins. With the two compared states relaxed and with the full k-points, this state lies 45 meV per V below parallel spins. The list leaves out further states, from −33 up."]}}